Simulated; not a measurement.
{"material": "amorphous SiO₂/largely crystalline HfO₂ with an oxide layer of 75% P and 25% Pa", "family": "dipole layers between amorphous silica and largely crystalline hafnia", "design": {"dopant": "P", "codopant": "Pa", "share": 25}, "added_cations_1e14_per_cm2": {"P": 5.44, "Pa": 1.81}, "method": "Learned potentials made this structure. NEP89 quenched the two films, and PET-MAD relaxed them, and then, with every mass set to 25 u, melted the middle of the stack at 5000 K, held it at 3200 K for 4.5 ps, cooled it to 1400 K in 9 ps and then to 100 K, and relaxed it. r²SCAN at 500 eV (PAW, Γ point, dipole correction) then relaxed it for up to 12 steps, towards 0.12 eV/Å. Atoms tagged 0 stayed where the potentials put them, and those tagged 2 moved as one body. The undoped stacks' and crystalline oxides' values were calculated beforehand in the DFT code, with the same PAW files. A threshold shift is the vacuum step of a blank, which is the same stack with a layer of HfO₂, less this stack's. In trials with P alone, no chain of bonds joined the silica to the hafnia in 3 of 16 cells. The shift of such a cell is that of two separate faces with the oxide between them, and not of a bonded gate stack.", "check_against_measurements": "This method missed its check: for six elements, differences between mean shifts were 0.32 V off, where 0.25 was allowed and predicting no change gives 0.44. That supports a large change's direction, and not its size. The other quantities are unchecked. No measured shift was compared for P. No measured shift was compared for Pa.", "limits": "There is no silicon channel, gate metal or fixed charge, and the layer was put at the interface by hand. The potentials have no explicit long-range electrostatics. PET-MAD's energies favour large dipoles more than r²SCAN's do, so it probably exaggerates differences between layers. The slab's free faces can set its gap. The melt's height is fixed by an assumed volume for each oxide, which the added thickness mostly repeats.", "note": "This is one small glass. Its step scatters from glass to glass by 0.6 to 1.2 V, depending on the layer, so only the mean of many is a prediction. A state's shares are as the DFT code divides it among the atoms, and another division would give other shares.", "zero_of_the_shifts": "The blank only adds HfO₂ to HfO₂, which should shift nothing, yet its vacuum step lies 0.26 ± 0.05 V from that of the stack with no layer, for an unknown cause. So the zero of these shifts is unsure by about that much, and those from the blank were mostly more negative than the measured ones.", "threshold_shift_of_all_cells_V": {"mean": -0.594, "standard_error": 0.094, "cells": 126, "mean_from_the_stack_with_no_layer": -0.326}, "r2SCAN": {"vacuum_step_hafnia_less_silica_eV": -1.772, "slab_gap_eV": 2.888, "highest_filled_state_shares": {"O": 0.95, "Si": 0.0, "Hf": 0.04, "P": 0.0, "Pa": 0.0}, "lowest_empty_state_shares": {"O": 0.11, "Si": 0.0, "Hf": 0.0, "P": 0.01, "Pa": 0.88}, "threshold_shift_V": -0.151, "largest_force_left_eV_per_angstrom": 0.488, "dopants": {"P": {"effective_coordination_number": 3.94, "oxygen_bond_angstrom": 1.54, "share_of_its_oxygens_on_Si": 0.04, "share_of_its_oxygens_on_Hf": 0.57}, "Pa": {"effective_coordination_number": 5.79, "oxygen_bond_angstrom": 2.187, "share_of_its_oxygens_on_Si": 0.23, "share_of_its_oxygens_on_Hf": 0.15}}, "Si_O_Si_bridges": 46, "oxygens_on_one_Si": 4, "O_O_bonds": 0}, "structure_from_the_learned_potentials": {"cell_angstrom": [10.5, 10.5, 30.0], "elements": "O O O O O Si O Si O O O O Si O Si O Si O Si O O O O Si O Si Si Si O Si O O O Si O Si Si O Si Si O O Si O O Si O Si O O O O O O O Si Si O O O O Si O O O O O O Si O O Si O O O O Hf O Hf Hf Hf Hf O O O O O O O Hf O O O O O O Hf O Hf Hf O O O O O O Hf O O O O Hf O Hf O O O Hf O Hf O O O O Hf O O O O O Hf Hf Hf O O Hf Hf O O Hf O Hf Hf Hf O P O O O O O O P Pa O O O O O Pa P O O P O O O P O O O P", "tags": "1110100010101001100111111110100100011111110100100011001110100000010000101121112222212122212111212212111121221121212122222211221222121111121121121111111111111111111111111111", "positions_angstrom": [[4.012, 2.009, 9.933], [2.445, 7.601, 9.629], [5.904, 5.511, 11.372], [7.817, 4.798, 7.879], [0.405, 4.055, 11.927], [1.522, 1.25, 6.128], [5.402, 3.393, 7.622], [4.64, 0.647, 6.259], [6.348, 1.061, 17.285], [2.52, 8.545, 5.308], [4.075, 4.81, 9.62], [1.077, 5.396, 6.609], [4.385, 0.548, 9.318], [9.558, 6.74, 7.84], [8.636, 4.002, 6.722], [9.417, 1.034, 9.256], [2.014, 7.201, 11.119], [3.071, 0.876, 6.014], [10.462, 2.067, 8.481], [1.648, 8.534, 11.944], [9.916, 8.059, 13.417], [7.649, 6.688, 9.777], [5.021, 1.528, 12.228], [10.041, 5.244, 11.278], [10.042, 1.685, 11.722], [0.23, 9.135, 12.486], [6.09, 0.408, 11.698], [1.106, 8.886, 6.025], [8.613, 5.653, 12.006], [4.436, 5.568, 5.627], [0.708, 10.421, 5.565], [0.792, 2.768, 9.694], [4.964, 9.688, 5.625], [10.241, 6.297, 6.42], [1.336, 2.779, 5.522], [6.247, 8.405, 13.441], [4.334, 5.193, 11.166], [7.596, 0.851, 11.243], [3.796, 2.338, 11.533], [9.16, 0.66, 10.847], [3.294, 6.345, 11.661], [9.559, 4.91, 9.765], [2.011, 4.146, 6.155], [9.751, 9.691, 11.296], [1.316, 8.785, 7.652], [4.153, 4.334, 8.107], [2.222, 2.037, 11.837], [5.995, 3.208, 6.098], [0.04, 7.7, 5.642], [4.352, 5.691, 7.248], [0.591, 6.449, 11.146], [4.787, 7.853, 13.787], [7.597, 3.036, 5.992], [9.241, 5.176, 5.753], [3.018, 10.174, 9.263], [0.793, 2.612, 11.31], [7.278, 6.362, 11.334], [9.753, 3.099, 7.464], [6.992, 7.668, 12.196], [5.626, 4.54, 5.233], [3.855, 8.33, 7.547], [4.02, 8.399, 5.917], [4.667, 7.1, 5.181], [5.421, 1.825, 5.493], [1.115, 1.322, 7.673], [5.416, 10.306, 10.334], [2.792, 3.655, 7.508], [5.012, 0.698, 7.843], [2.661, 8.774, 8.569], [3.067, 4.83, 5.113], [4.006, 3.863, 11.995], [8.626, 5.834, 8.808], [0.085, 6.458, 19.307], [4.126, 1.085, 19.164], [2.228, 2.158, 24.886], [5.784, 5.555, 21.202], [4.152, 10.157, 20.612], [3.625, 8.906, 19.205], [7.478, 8.555, 24.459], [2.226, 5.969, 23.364], [0.477, 8.556, 24.462], [0.478, 3.305, 24.461], [7.478, 7.082, 23.071], [9.0, 0.446, 21.31], [0.477, 9.807, 22.877], [8.627, 10.42, 17.154], [0.478, 1.834, 23.071], [5.728, 7.41, 24.885], [0.478, 4.557, 22.878], [5.186, 7.776, 18.557], [9.225, 9.849, 24.832], [9.642, 9.262, 19.608], [5.901, 8.763, 20.384], [1.584, 8.802, 20.784], [9.226, 2.158, 24.885], [8.79, 3.31, 20.901], [3.978, 8.555, 24.462], [7.476, 1.832, 23.071], [0.048, 9.554, 17.709], [5.727, 5.969, 23.363], [6.613, 3.12, 19.522], [0.402, 2.169, 20.283], [5.806, 0.817, 21.307], [9.972, 5.021, 14.323], [2.227, 7.408, 24.887], [1.396, 8.184, 17.803], [5.726, 0.72, 23.361], [9.227, 7.408, 24.886], [4.044, 3.636, 19.335], [2.431, 0.719, 21.163], [3.975, 4.555, 22.88], [0.486, 10.491, 20.646], [7.477, 9.806, 22.875], [2.025, 7.444, 19.517], [3.975, 9.805, 22.878], [8.585, 5.191, 18.666], [2.225, 9.85, 24.835], [2.226, 0.72, 23.362], [0.478, 7.083, 23.072], [9.227, 0.72, 23.36], [5.727, 2.159, 24.886], [5.726, 4.601, 24.837], [3.862, 6.456, 19.448], [4.262, 7.991, 16.782], [7.477, 3.304, 24.462], [3.977, 1.833, 23.072], [9.317, 5.648, 21.348], [3.977, 7.082, 23.075], [7.475, 4.556, 22.878], [2.224, 4.6, 24.838], [7.628, 4.964, 20.536], [9.227, 5.969, 23.362], [7.501, 1.806, 20.73], [1.141, 0.403, 18.713], [6.606, 9.077, 17.753], [2.319, 2.172, 19.452], [3.811, 4.928, 20.766], [9.227, 4.598, 24.835], [2.811, 5.397, 17.067], [5.194, 2.574, 18.108], [5.728, 9.85, 24.834], [0.368, 4.181, 20.786], [7.839, 9.136, 20.664], [3.977, 3.304, 24.462], [9.133, 7.481, 17.476], [6.178, 5.301, 16.409], [7.562, 5.551, 15.764], [7.28, 8.201, 14.702], [2.948, 2.812, 17.284], [6.22, 9.938, 12.965], [2.073, 5.377, 14.227], [0.998, 4.0, 16.079], [1.423, 10.141, 14.843], [3.387, 7.07, 15.248], [6.079, 6.109, 17.71], [2.018, 5.903, 21.162], [5.092, 5.653, 15.396], [7.462, 0.261, 19.333], [2.204, 0.788, 15.308], [8.992, 7.07, 15.046], [2.088, 4.099, 17.259], [2.208, 8.788, 14.713], [1.296, 3.98, 18.599], [7.256, 10.441, 17.761], [0.744, 10.361, 13.426], [0.572, 6.517, 15.829], [8.078, 7.228, 19.786], [9.166, 6.617, 18.751], [0.186, 9.743, 15.717], [2.298, 3.46, 21.048], [5.992, 3.814, 16.745], [0.799, 5.201, 15.032]]}, "structure_after_r2SCAN": {"cell_angstrom": [10.5, 10.5, 30.0], "elements": "O O O O O Si O Si O O O O Si O Si O Si O Si O O O O Si O Si Si Si O Si O O O Si O Si Si O Si Si O O Si O O Si O Si O O O O O O O Si Si O O O O Si O O O O O O Si O O Si O O O O Hf O Hf Hf Hf Hf O O O O O O O Hf O O O O O O Hf O Hf Hf O O O O O O Hf O O O O Hf O Hf O O O Hf O Hf O O O O Hf O O O O O Hf Hf Hf O O Hf Hf O O Hf O Hf Hf Hf O P O O O O O O P Pa O O O O O Pa P O O P O O O P O O O P", "tags": "1110100010101001100111111110100100011111110100100011001110100000010000101121112222212122212111212212111121221121212122222211221222121111121121121111111111111111111111111111", "positions_angstrom": [[4.022, 2.014, 9.931], [2.438, 7.646, 9.663], [5.933, 5.518, 11.458], [7.817, 4.798, 7.879], [0.469, 4.133, 11.921], [1.522, 1.25, 6.128], [5.402, 3.393, 7.622], [4.64, 0.647, 6.259], [6.56, 1.636, 17.494], [2.52, 8.545, 5.308], [4.144, 4.831, 9.62], [1.077, 5.396, 6.609], [4.401, 0.547, 9.325], [9.558, 6.74, 7.84], [8.636, 4.002, 6.722], [9.447, 1.038, 9.272], [2.042, 7.266, 11.162], [3.071, 0.876, 6.014], [10.462, 2.067, 8.481], [1.684, 8.614, 12.003], [10.01, 8.097, 13.443], [7.633, 6.672, 9.78], [5.018, 1.546, 12.245], [10.073, 5.31, 11.276], [10.052, 1.777, 11.744], [0.262, 9.205, 12.535], [6.143, 0.488, 11.689], [1.106, 8.886, 6.025], [8.641, 5.671, 12.0], [4.436, 5.568, 5.627], [0.708, 10.421, 5.565], [0.798, 2.795, 9.682], [4.964, 9.688, 5.625], [10.241, 6.297, 6.42], [1.336, 2.779, 5.522], [6.457, 8.535, 13.451], [4.365, 5.232, 11.169], [7.607, 1.004, 11.17], [3.798, 2.35, 11.524], [9.18, 0.742, 10.866], [3.339, 6.405, 11.647], [9.59, 4.95, 9.769], [2.011, 4.146, 6.155], [9.78, 9.795, 11.378], [1.316, 8.785, 7.652], [4.153, 4.334, 8.107], [2.219, 2.051, 11.833], [5.995, 3.208, 6.098], [0.04, 7.7, 5.642], [4.352, 5.691, 7.248], [0.611, 6.531, 11.167], [4.938, 8.129, 13.835], [7.597, 3.036, 5.992], [9.241, 5.176, 5.753], [3.036, 10.174, 9.266], [0.81, 2.68, 11.295], [7.302, 6.381, 11.355], [9.753, 3.099, 7.464], [7.037, 7.726, 12.171], [5.626, 4.54, 5.233], [3.855, 8.33, 7.547], [4.02, 8.399, 5.917], [4.667, 7.1, 5.181], [5.421, 1.825, 5.493], [1.115, 1.322, 7.673], [5.435, 10.332, 10.364], [2.792, 3.655, 7.508], [5.012, 0.698, 7.843], [2.661, 8.774, 8.569], [3.067, 4.83, 5.113], [3.98, 3.884, 11.952], [8.626, 5.834, 8.808], [0.365, 7.011, 19.592], [4.275, 1.665, 19.412], [2.378, 2.846, 25.092], [5.92, 6.242, 21.391], [4.184, 10.722, 20.81], [3.913, 9.511, 19.269], [7.628, 9.244, 24.665], [2.376, 6.657, 23.57], [0.627, 9.245, 24.668], [0.628, 3.993, 24.667], [7.628, 7.77, 23.277], [9.185, 1.06, 21.51], [0.627, 10.495, 23.083], [8.886, 11.097, 17.36], [0.628, 2.522, 23.278], [5.878, 8.098, 25.091], [0.628, 5.245, 23.085], [5.446, 8.359, 18.716], [9.375, 10.538, 25.039], [9.972, 9.918, 19.768], [6.133, 9.361, 20.562], [2.146, 9.679, 20.991], [9.376, 2.846, 25.091], [8.921, 3.898, 21.258], [4.128, 9.243, 24.669], [7.626, 2.521, 23.277], [0.341, 10.308, 17.796], [5.876, 6.657, 23.569], [6.784, 3.74, 19.807], [0.521, 2.833, 20.446], [5.935, 1.434, 21.511], [10.317, 5.389, 14.4], [2.377, 8.097, 25.094], [1.553, 8.846, 18.032], [5.876, 1.408, 23.567], [9.377, 8.097, 25.093], [4.218, 4.227, 19.566], [2.592, 1.535, 21.401], [4.125, 5.243, 23.086], [0.678, 11.212, 20.827], [7.627, 10.494, 23.082], [2.26, 8.164, 19.747], [4.125, 10.493, 23.084], [8.903, 5.676, 19.052], [2.375, 10.538, 25.042], [2.376, 1.408, 23.568], [0.627, 7.771, 23.278], [9.377, 1.409, 23.566], [5.877, 2.848, 25.092], [5.876, 5.289, 25.044], [3.995, 7.046, 19.491], [4.538, 8.433, 16.902], [7.627, 3.993, 24.668], [4.127, 2.521, 23.279], [9.435, 6.296, 21.576], [4.127, 7.77, 23.281], [7.625, 5.244, 23.084], [2.374, 5.288, 25.044], [7.741, 5.526, 20.808], [9.377, 6.658, 23.569], [7.643, 2.377, 20.961], [1.394, 1.105, 18.913], [6.892, 9.657, 17.904], [2.503, 2.846, 19.666], [3.957, 5.621, 20.934], [9.376, 5.287, 25.041], [3.231, 5.736, 16.996], [5.367, 3.106, 18.367], [5.878, 10.539, 25.041], [0.386, 4.805, 21.021], [8.057, 9.723, 20.842], [4.127, 3.993, 24.669], [9.363, 7.821, 17.664], [6.516, 5.788, 16.704], [7.956, 5.88, 16.142], [7.492, 8.295, 14.698], [3.372, 3.212, 17.358], [6.475, 10.072, 12.973], [2.394, 5.884, 14.273], [1.489, 4.268, 15.977], [1.098, 10.028, 15.078], [3.717, 7.426, 15.407], [6.394, 6.645, 17.978], [2.315, 6.76, 21.43], [5.564, 6.239, 15.594], [7.689, 0.842, 19.528], [1.335, 0.655, 16.06], [9.28, 7.383, 15.311], [2.47, 4.459, 17.241], [2.27, 9.077, 14.939], [1.585, 4.428, 18.493], [7.501, 11.045, 17.953], [0.668, 10.422, 13.622], [0.897, 6.762, 16.043], [8.351, 7.857, 19.965], [9.434, 7.128, 19.014], [-0.112, 9.336, 15.778], [2.343, 4.289, 21.15], [6.194, 4.336, 17.034], [1.146, 5.565, 15.09]]}, "run_times": ["melt and quench of 2 cells with the learned potential PET-MAD, 64 runs (172 atoms): 2,131 to 17,304 s each on 4 vCPUs (AMD EPYC, Intel Xeon).", "r²SCAN relaxation, 128 runs (172 atoms): 285 to 2,963 s each on 16 vCPUs (AMD EPYC, Intel Xeon).", "HSE06 single point, 4 runs (172 atoms): 396 to 627 s each on 16 vCPUs (AMD EPYC)."]}